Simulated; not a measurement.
{"formula": "Gd3Ga5O12", "space_group": "Ia-3d", "property": "relaxed structure and ground state", "method": {"name": "r²SCAN", "program": "VASP 6.6.1", "in_general": "The crystal is relaxed with density functional theory in VASP, a plane-wave PAW code, using r²SCAN, a meta-GGA functional, with spin. DFT starts from a learned potential's guess (PET-MAD or PET-OMat) where that lies near the starting structure, and from the starting structure too where the guess goes far. A few collinear magnetic orders are tried wherever a moment survives, and the relaxation keeps the starting symmetry unless such an order lowers it. All this is at 0 K, for perfectly ordered crystals, without zero-point energy, spin–orbit coupling, a Hubbard U or long-range dispersion forces. VASP gives the energies, forces and stresses, and our own optimiser moves the atoms and the cell, with the stress corrected for the finite cutoff."}, "values": {"volume_Å3_per_atom": 11.88, "density_g_per_cm3": 7.08, "formation_energy_eV_per_atom": -2.761, "cohesive_energy_eV_per_atom": 5.76, "band_gap_eV": 4.0, "least_direct_gap_eV": 4.0, "magnetic_order": "antiferromagnetic", "net_spin_moment_μB_per_formula_unit": 0.0, "largest_atomic_spin_moment_μB": 6.89}, "structure": {"cell": {"a": 12.386}, "sites": [["Gd", "24c", 0.125, 0, 0.25], ["Ga", "16a", 0, 0, 0], ["Ga", "24d", 0.375, 0, 0.25], ["O", "96h", 0.0285, 0.0541, 0.6493]], "relaxed_in": "r²SCAN", "starting_structure": "a measured one from the Crystallography Open Database", "before_relaxation": {"space_group": "Ia-3d", "cell": {"a": 12.383}, "sites": [["Gd", "24c", 0.125, 0, 0.25], ["Ga", "16a", 0, 0, 0], ["Ga", "24d", 0.375, 0, 0.25], ["O", "96h", 0.0289, 0.0542, 0.6494]]}}, "measured": ["Measured at an unlisted temperature: a = 12.383 Å (Sawada, Journal of Solid State Chemistry, 1997; COD 9013458). The relaxed volume is 0.1% larger. In the measured cell, the relaxed fractional coordinates put every atom within 0.01 Å of its measured place."], "notes_on_the_results": {"notes": ["Relaxed Gd₃Ga₅O₁₂: space group Ia-3d, 80 atoms in the primitive cell, 11.88 Å³ per atom, 7.08 g/cm³", "Neighbours: Gd has 8 O (4 at 2.37 and 4 at 2.47 Å). Ga1 has 6 O at 2.00 Å [GaO₆ octahedron, angles 85 to 95°]. Ga2 has 4 O at 1.85 Å [GaO₄ tetrahedron, angles 100 to 115°]. O has 2 Ga at 1.85 and 2.00 Å (128° apart) and 2 Gd at 2.37 and 2.47 Å. The shortest Gd–Ga distance is 3.10 Å, Ga–Ga 3.46 Å and Gd–Gd 3.79 Å.", "Formation energy: −2.761 eV per atom, from ferromagnetic hcp Gd (space group P6_3/mmc), α-Ga (space group Cmce) and O₂ molecules.", "Magnetism: undecided, since the lowest states are too close to rank with confidence. One has a net moment of 21.0 μB per formula unit, and the results here are for another, which is antiferromagnetic, with no net moment. Spins are opposed in half of the Gd–Gd pairs at 3.79 Å. The spins form alternating (111) layers, 1.8 Å apart. The moments within atomic spheres, whose radii are about 0.4 of each atom's shortest bond and so grow with it, are Gd ±6.89 μB. A doubled cell would be over our limit of 80 atoms, so spins that are one cell apart were parallel in every start.", "This is the lowest state found from four collinear starts. On the structure relaxed from parallel spins, rougher runs with fewer k-points give the states these energies in meV per Gd, by the share of Gd–Gd pairs that are opposed: this order (half at 3.79 Å, half at 5.79 Å and none at 6.19 Å), −0.6; half at 3.79 Å, half at 5.79 Å and all at 6.19 Å, −0.4; parallel, 0; none at 3.79 Å, all at 5.79 Å and all at 6.19 Å, 0.0. With the full k-points, and relaxed only where that promised a gain, this state lies 0.4 meV per Gd below parallel spins. This order promised next to none, so its structure is the one to which the parallel start relaxed. The gap depends on the order: in r²SCAN and on the same k-points, the other state, with a net moment of 21.0 μB per formula unit, has a gap that is 0.11 eV narrower.", "Band gap (r²SCAN): 4.00 eV, direct, at Γ."]}, "run_times": {"this_calculation": ["The learned potential PET-OMat, first guess at the structure, which DFT may not use (80 atoms): 6 s on 4 vCPUs (AMD EPYC).", "VASP, r²SCAN single point, 7 runs (80 atoms, spin-polarised): from 28 min (2×2×2 k-mesh, light settings) to 87 min (3×3×3 k-mesh) on 16 vCPUs, summing to 5.2 h.", "The learned potential PET-OMat, finite-difference Hessian to precondition DFT's relaxation (80 atoms): 6 s on 4 vCPUs (AMD EPYC).", "VASP, r²SCAN relaxation (80 atoms, 2×2×2 k-mesh, spin-polarised, 2 steps): 71 min on 16 vCPUs (Intel Xeon).", "VASP, r²SCAN single point with band energies (80 atoms, 3×3×3 k-mesh, bands at 16 k-points, spin-polarised): 2.0 h on 32 vCPUs (AMD EPYC).", "Together these used 165 vCPU-hours."]}}